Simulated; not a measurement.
{"formula": "AuSbS2", "space_group": "C2/c", "property": "band gap under pressure", "method": {"name": "r²SCAN+rVV10, from cells of slightly less and more volume with the shape and atoms relaxed, at 0 K", "program": "dft", "known_error": "In our tests of r²SCAN on nine mostly stiff crystals without moments, the gap's dE/d ln V was on average 1.0 eV from the measured one and its dE/dP 7 meV per GPa, though a soft crystal's error per GPa can be many times that."}, "notes": ["The slopes leave out spin–orbit coupling, which can change them.", "The remaining notes are on the crystal's structure and ground state.", "The gap in r²SCAN+rVV10 is typically 20 to 30% too narrow, by our tests."], "caution": "The crystal's structure or ground state is in some doubt; see the notes after the results.", "values": {"gap_slope_with_pressure_meV_per_GPa": -254, "gap_slope_with_log_volume_eV": 4.05, "least_direct_gap_slope_with_log_volume_eV": 4.05, "hydrostatic_bulk_modulus_GPa": 16.0}, "structure": {"cell": {"a": 14.367, "b": 4.548, "c": 12.258, "beta": 89.97}, "sites": [["Au", "4a", 0, 0, 0], ["Au", "4e", 0, 0.3576, 0.25], ["Sb", "8f", 0.2215, 0.0035, 0.8714], ["S", "8f", 0.0882, 0.3451, 0.4076], ["S", "8f", 0.1641, 0.1248, 0.689]], "relaxed_in": "r²SCAN+rVV10", "starting_structure": "a guess, made by putting other elements into another crystal's structure, and relaxing or resizing it with learned potentials"}, "ground_state": {"method": "r²SCAN+rVV10", "program": "dft", "energy_above_hull_meV_per_atom": 45, "band_gap_eV": 1.2, "band_gap_with_spin_orbit_eV": 1.12, "magnetic_order": "none"}, "notes_on_the_results": {"notes": ["With 2% less and more volume (steps of 0.02 in ln V), and the shape and atoms relaxed, the pressure changes by +0.35 and −0.29 GPa, which is a bulk modulus of 16.0 GPa. Each 1% of volume changes a by 0.57%, b by 0.43% and c by 0.00%, and the angles too.", "The r²SCAN+rVV10 gap changes by −82 meV when squeezed and by +80 meV when stretched, so dE/d ln V is 4.05 eV and dE/dP is −253.9 meV per GPa.", "The gap stays direct, so the least direct gap has nearly the same slope.", "The remaining notes are on the crystal's structure and ground state.", "Learned potentials relaxed some other structures of this formula and put them higher, and DFT didn't calculate them, so one may still be lower."]}, "run_times": {"this_property": ["r²SCAN+rVV10 relaxation in a fixed cell, 9 runs (16 atoms, 96 k-points): from 16 s to 33 s (both of those: 3 steps) on 16 vCPUs, summing to 3.9 min.", "r²SCAN+rVV10 single point with band energies, 3 runs (16 atoms, 24 k-points, bands at 36 k-points): 10 to 13 s each on 16 vCPUs (Intel Xeon), summing to 33 s.", "Together these used 72 vCPU-minutes."]}}